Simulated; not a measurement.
{"formula": "Sr2Ir2Zn3", "space_group": "C2/m", "property": "Bader charges", "method": {"name": "r²SCAN, with Bader's analysis of the density", "program": "our DFT code", "known_error": "In our tests on over 100 crystals, our DFT code's and VASP's mean charges of an element differed by 0.01 e in the median, and by about 0.3 e at most, in perchlorates, where our DFT code's match a calculation with all the electrons."}, "notes": ["Sites are numbered by element in the order of the structure's list, and are given only where an element's atoms differ by 0.05 e or more.", "A Bader charge is not an oxidation state: in a salt it's usually smaller, and in an alloy it also counts how the atoms share the space.", "Our own script averages the atoms' charges, and gives any maximum of the density on a bond between two like atoms of a non-metal or metalloid to those atoms.", "Electrons between the atoms, as in an electride, count as an atom's unless the density has a maximum there.", "The values leave out spin–orbit coupling."], "structure": {"cell": {"a": 10.985, "b": 4.206, "c": 7.37, "beta": 119.32}, "sites": [["Sr", "4i", 0.3628, 0, 0.231], ["Ir", "4i", 0.3724, 0, 0.8055], ["Zn", "2a", 0, 0, 0], ["Zn", "4i", 0.1678, 0, 0.4267]], "relaxed_in": "r²SCAN", "starting_structure": "a calculated one from the Alexandria database"}, "values": {"mean_charges_e": {"Sr": 1.32, "Ir": -1.4, "Zn": 0.06}, "charges_of_unlike_sites_e": {"Zn1": 0.16, "Zn2": 0.01}, "mean_basin_volumes_Å3": {"Sr": 20.0, "Ir": 27.3, "Zn": 17.9}}, "ground_state": {"method": "r²SCAN", "program": "our DFT code", "energy_above_hull_meV_per_atom": 9, "magnetic_order": "none"}, "run_times": {"this_property": ["Our DFT code, r²SCAN single point with Bader charges (7 atoms, 672 k-points): 8 s on 16 vCPUs (AMD EPYC)."]}}